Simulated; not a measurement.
{"formula": "Cs4PbBr6", "space_group": "R-3c", "property": "the optical frequencies, with the atoms that move in each", "method": {"name": "lattice dynamics at Γ, starting from the crystal as relaxed in r²SCAN+D4", "program": "our DFT code", "run_in": "r²SCAN+D4", "as_run": ["Our DFT code calculated the vibrations at Γ from displacements in r²SCAN+D4, for the relaxed crystal."], "in_general": "The harmonic frequencies at the zone centre of the primitive cell are calculated in the ground state's own method and magnetic order, for a metal or an insulator. They leave out the longitudinal shift, anharmonicity and the rest of the zone, so they can't show that a crystal is stable. Against 15 or more crystals' measurements, r²SCAN's and HSE06's highest frequency was typically 2 or 3% off, more if soft. Our DFT code gives the force constants, or VASP the forces on displaced atoms, from which our own scripts take them. The scripts impose the crystal's symmetry and the acoustic sum rule, and find the modes."}, "notes": ["Our DFT code calculated the vibrations at Γ from displacements in r²SCAN+D4, for the relaxed crystal."], "structure": {"cell": {"a": 13.744, "c": 17.354}, "sites": [["Cs", "6a", 0, 0, 0.25], ["Cs", "18e", 0.3761, 0, 0.25], ["Pb", "6b", 0, 0, 0], ["Br", "36f", 0.0291, 0.1932, 0.3983]], "relaxed_in": "r²SCAN+D4", "starting_structure": "a measured one from the Crystallography Open Database"}, "values": {"lowest_optical_vibration_at_Γ_in_cm⁻¹": 20, "highest_vibration_at_Γ_without_the_longitudinal_shift_in_cm⁻¹": 123}, "notes_on_the_results": {"notes": ["Optical vibrations at Γ in cm⁻¹, each with the element that has the largest share of its kinetic energy: 20 (×2, 66% Cs), 34 (×2, 44% Br), 36 (40% Pb), 37 (80% Cs), 38 (×2, 62% Cs), 39 (55% Cs), 40 (×2, 81% Cs), 41 (77% Cs), 44 (52% Br), 44 (×2, 92% Cs), 46 (52% Br), 48 (×2, 75% Cs), 48 (×2, 58% Cs), 50 (70% Br), 53 (54% Cs), 53 (64% Br), 55 (×2, 50% Cs), 57 (×2, 84% Cs), 59 (81% Br), 62 (×2, 83% Br), 63 (60% Cs), 63 (×2, 89% Br), 64 (66% Br), 68 (×2, 58% Br), 70 (×2, 67% Br), 71 (86% Cs), 73 (×2, 86% Br), 76 (×2, 96% Br), 81 (×2, 67% Br), 83 (×2, 75% Br), 85 (57% Br), 86 (99% Br), 86 (98% Br), 89 (×2, 48% Br), 95 (53% Cs), 97 (46% Cs), 97 (51% Br), 102 (×2, 99% Br), 105 (×2, 58% Br), 108 (×2, 97% Br), 121 (99% Br), 123 (100% Br). In a polar crystal these are the transverse frequencies.", "Each element's frequency in cm⁻¹, if one of its atoms moved in every primitive cell, all in step, with the other atoms held, as a root mean square over sites and directions: Cs 54, Pb 71 and Br 77. The root mean square of all the frequencies at Γ, with the three acoustic ones as zero, is 69 cm⁻¹."]}, "run_times": {"this_calculation": ["Our DFT code, r²SCAN+D4 finite-difference Γ-point phonons with their ground state (22 atoms, 3×3×3 k-mesh): 2.0 min on 16 vCPUs (Intel Xeon)."]}}